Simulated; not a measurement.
{"formula": "TaPt9Sn2", "space_group": "P4/mmm", "property": "relaxed structure and formation energy", "method": {"name": "r²SCAN", "program": "our DFT code", "known_error": "On alloys and other crystals with few anions or none in our tests, it missed measured formation enthalpies by 0.05 eV per atom and volumes by 1.5% on average. Its competing phases and elements may have used any of our builds. Put on one zero, their energies agreed within 0.13 meV per atom in nine of ten, but about one magnetic run in fifty ended in another state."}, "notes": ["A learned potential took the relaxation's first steps, and DFT finished it. No distortion of lower symmetry was looked for, except any that an order of spins or orbitals brings, so the crystal may be unstable against one.", "The values with spin–orbit coupling rest on a further run, with no atom moved. All the others leave it out. In our tests on six compounds, our DFT code and VASP differed by 0.01 eV per atom on average in the coupling's effect on the formation energy.", "The hull is built from a list of measured and predicted phases of these elements, in the same method. Most of those were relaxed by a learned potential and then loosely by DFT, which in a few left the potential's cell as it was.", "In our tests the cohesive energies of 22 transition metals missed by 0.4 eV per atom on average, and a compound carries its elements' errors in proportion.", "The states at the Fermi level are averaged over about 0.1 eV.", "A label such as Pt1 counts that element's sites, in the structure's order.", "The formation energy is relative to bcc Ta, fcc Pt and grey Sn.", "Our list of phases has no other structure of this formula, so none was compared.", "r²SCAN puts grey tin, the reference for Sn, about 0.1 eV per atom too far below white tin, the metal (against the real difference in Mehl et al., arXiv:2010.07168). So a metal's formation energy can be about 0.1 eV too high for each Sn atom, as our fit to measured intermetallics also finds, with a wide scatter. That changes its energy above the hull only where elemental Sn is a competing phase."], "values": {"formation_energy_eV_per_atom": -0.507, "energy_above_hull_meV_per_atom": 14, "cohesive_energy_eV_per_atom": 5.97, "band_gap_eV": 0.0, "states_at_fermi_level_per_eV_per_atom": 0.29, "unenhanced_sommerfeld_coefficient_mJ_per_K2_per_mol_of_atoms": 0.69, "density_g_per_cm3": 18.65, "volume_Å3_per_atom": 16.13, "magnetic_order": "none", "formation_energy_with_spin_orbit_eV_per_atom": -0.473, "band_gap_with_spin_orbit_eV": 0.0, "states_at_fermi_level_with_spin_orbit_per_eV_per_atom": 0.32, "dimensions_of_bonding": 3, "is_polar": false, "nearest_neighbours_Å": {"Pt–Pt": 2.76, "Ta–Pt": 2.76, "Pt–Sn": 2.82}, "neighbours": {"Ta": "12 Pt (8 at 2.76 and 4 at 2.83 Å) [cuboctahedron]", "Pt1": "8 Pt at 2.76 Å and 4 Ta at 2.83 Å [cuboctahedron]", "Pt2": "4 Sn at 2.82 Å and 8 Pt (4 at 2.83 and 4 at 2.88 Å) [cuboctahedron]", "Pt3": "4 Sn at 2.83 Å and 8 Pt at 2.88 Å [cuboctahedron]", "Pt4": "2 Ta at 2.76 Å, 8 Pt (2 at 2.76, 4 at 2.83 and 2 at 2.88 Å) and 2 Sn at 2.94 Å [cuboctahedron]", "Sn": "12 Pt (4 at 2.82, 4 at 2.83 and 4 at 2.94 Å) [cuboctahedron]"}, "shortest_distances_of_other_pairs_Å": {"Sn–Sn": 3.98}, "lowest_mixture_of_other_formulas": [{"formula": "TaPt8", "space_group": "I4/mmm", "share_of_atoms": 0.6, "formation_energy_eV_per_atom": -0.445, "structure_is_by_analogy": true}, {"formula": "PtSn", "space_group": "P6_3/mmc", "share_of_atoms": 0.333, "formation_energy_eV_per_atom": -0.607, "structure_is_from": "the Materials Project"}, {"formula": "TaPt3", "space_group": "P2_1/m", "share_of_atoms": 0.067, "formation_energy_eV_per_atom": -0.769, "structure_is_from": "the Materials Project"}], "energy_above_that_mixture_meV_per_atom": 14}, "structure": {"cell": {"a": 4, "c": 12.095}, "sites": [["Ta", "1a", 0, 0, 0], ["Pt", "1c", 0.5, 0.5, 0], ["Pt", "2e", 0, 0.5, 0.5], ["Pt", "2h", 0.5, 0.5, 0.3285], ["Pt", "4i", 0, 0.5, 0.1572], ["Sn", "2g", 0, 0, 0.3354]], "relaxed_in": "r²SCAN", "before_relaxation": {"source": "a guess, made by putting other elements into a known structure and scaling its cell", "space_group": "P4/mmm", "cell": {"a": 4.035, "c": 12.193}, "sites": [["Ta", "1a", 0, 0, 0], ["Pt", "1c", 0.5, 0.5, 0], ["Pt", "2e", 0, 0.5, 0.5], ["Pt", "2h", 0.5, 0.5, 0.3283], ["Pt", "4i", 0, 0.5, 0.1576], ["Sn", "2g", 0, 0, 0.3356]]}}, "notes_on_the_results": {"notes": ["No lower state came from starting with parallel spins."]}, "run_times": {"relaxation_and_ground_state": ["The learned potential PET-MAD, first guess at the structure, which DFT may not use (12 atoms): 21 s on 4 vCPUs (AMD EPYC).", "Our DFT code, r²SCAN single point, 5 runs (12 atoms): from 12 s (50 k-points, spin-polarised) to 22 s (432 k-points) on 4 vCPUs (Intel Xeon), summing to 89 s.", "Our DFT code, r²SCAN relaxation (12 atoms, 196 k-points, 5 steps): 15 s on 16 vCPUs (Intel Xeon).", "Our DFT code, r²SCAN single point with band energies (12 atoms, 256 k-points, bands at 115 k-points): 33 s on 16 vCPUs (AMD EPYC).", "Our DFT code, r²SCAN single point with density of states (12 atoms, 147 k-points, 1,176-point k-mesh for the density of states): 13 s on 16 vCPUs (Intel Xeon).", "Our DFT code, r²SCAN+SOC single point with density of states (12 atoms, 147 k-points, 1,176-point k-mesh for the density of states): 1.7 min on 16 vCPUs (Intel Xeon).", "Together these used 51 vCPU-minutes."]}}